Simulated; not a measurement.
{"step": "CH2NH* → CH2* + NH*", "face": "Ir(111)", "about": "Part of a network of reactions for the thermal atomic layer deposition of Ir on itself. The slab was cut from the crystal at rev-vdW-DF2's lattice (a = 3.859 Å), and is 11.1 Å thick, with its lowest 67% of atoms held. In rev-vdW-DF2's tests of this slab with Cl, CO and an adatom, a finer k-mesh than the energies' moved an energy of adsorption by up to 0.02 eV (1.0%), a wider cell (where the site was the same) by 0.05 eV (2.3%), and more held layers by 0.06 eV (2.9%), where the percentages are of those energies' mean size.", "method": "Plane-wave PAW DFT in our DFT code. rev-vdW-DF2 made the structures and vibrations, from starts that learned potentials proposed, and r²SCAN+rVV10, optB88-vdW and RPBE are single points on those structures. optB88-vdW is close kin to rev-vdW-DF2, so their agreement shows little, and RPBE has no dispersion, so it binds large fragments too weakly. A star marks what is adsorbed. Each fragment is alone in its cell on a clean face, where a film that grows is crowded and rough. Energies are electronic, with no zero-point energy unless they say so. The slab is Ir96, with its lowest 64 atoms held, in a cell of 1.03 nm² by 27.5 Å, with a dipole correction. Its k-mesh is 2×2 shifted for structures and 3×3 shifted for energies, which are extrapolated from a Gaussian smearing of 0.2 eV. Each energy had a search for lower electronic states. rev-vdW-DF2's also tested for a magnet, and the other methods have spin only where it found one. Wavenumbers are with the slab held still, so by the reduced mass the stretch of a bond to one of its atoms is too low, by up to about half where that atom is much the lighter. Reactants and products are each at their lowest found, and apart, from runs that aren't among those timed here. Free molecules and solids were relaxed in rev-vdW-DF2 too, in cells and meshes of their own, and each method has one cutoff for them and the slab. Atoms count as bonded within 1.22 times the sum of their covalent radii plus 0.1 Å, and hollows of different stacking aren't told apart.", "search": "The learned potential PET-MAD began 18 scans and 40 guesses with the bonds half made, and refined the lowest, which it also tried at 24 other places. Another learned potential climbed from 32 copies of the lowest tops. DFT tried 1 of the lowest paths, and a lower one may exist. Moves between sites and conformers are taken to be faster than the step. One calculator jumped between all these structures, which is the likely cause of any warning on its trajectory's energy.", "known_errors": ["Against 15 barriers of small molecules on Ru, Rh, Ir and NiAl, derived from measurements (three are those of functionals that match molecular beams, one of them RPBE), the mean absolute error was 0.41 eV (46% of the mean size) in rev-vdW-DF2, 0.50 (55%) in r²SCAN+rVV10, 0.35 (39%) in optB88-vdW and 0.16 (18%) in RPBE. On average rev-vdW-DF2 put the 7 from the gas 0.56 eV (77%) too low, the 5 splittings on the surface 0.29 eV (31%) too low and the 3 recombinations 0.28 eV (22%) too high. In rev-vdW-DF2, 29 differences between them of over 0.2 eV (0.87 on average) were 58% off, and 86% had the right sign. So rev-vdW-DF2 missed our pass mark (0.2 eV and 25%, with differences under 50% off and 85% right in sign). RPBE met it. Trends between faces are barely tested. No measured case had a halogen, a precursor or a large ligand, or was on Mo or a silicide.", "A random 162 steps were searched again on PET-MAD alone, about three times as hard and from another seed. In rev-vdW-DF2 its top was over 0.1 eV lower (about 14% of a typical barrier) in 24, and that much higher in 11. Only 10 of the lower ones were converged saddles that lead to the products, and those were at most 0.5 eV lower.", "As a test of the program alone, VASP made r²SCAN+rVV10 single points on the same structures for 1099 steps of smaller fragments without spin. Its barriers differed from our DFT code's by a mean 0.004 eV (0.6% of their mean size), and by at most 0.03."], "outcome": "The top is a saddle that was converged on DFT's forces, with a negative curvature along its mode. DFT relaxations from its two sides gave the structures before and after it. Those could stop at 0.05 eV/Å, so either may be a shelf and no true minimum.", "top_above_the_reactants_eV": {"rev-vdW-DF2": 1.43, "r²SCAN+rVV10": 1.48, "optB88-vdW": 1.4, "RPBE": 1.43, "range": "0.08 eV, 6% of their mean size (0.08 eV without RPBE)"}, "top_above_the_free_molecule_eV": {"rev-vdW-DF2": -0.48, "r²SCAN+rVV10": -0.7, "optB88-vdW": -0.41, "RPBE": 0.44, "range": "1.14 eV, 225% of their mean size (0.29 eV without RPBE)", "signs": "differ, but only by RPBE's"}, "reaction_energy_eV": {"rev-vdW-DF2": -0.06, "r²SCAN+rVV10": -0.11, "optB88-vdW": -0.04, "RPBE": -0.04, "range": "0.07 eV, of values near zero (0.07 eV without RPBE)", "signs": "agree"}, "rates": {"about": "By transition-state theory, at kT/h over the highest in free energy of the top and the two sides, with no tunnelling, diffusion or count of equivalent paths. Where two fragments meet, a constant is per site, and is to be multiplied by both coverages. The adsorbate's atoms vibrate harmonically on a rigid slab, with imaginary modes and those under 50 cm⁻¹ raised to that, which understates the entropy of what is loosely bound.", "°C": [200, 300, 400], "forward": {"rev-vdW-DF2_zero_point_change_to_the_top_eV": -0.13, "rev-vdW-DF2_prefactor_over_the_top_at_300_°C_per_s": "2.5e+13", "log10_rate_constant_per_s": {"rev-vdW-DF2": [-0.6, 2.0, 3.8], "r²SCAN+rVV10": [-1.0, 1.6, 3.4], "optB88-vdW": [-0.2, 2.2, 4.0], "RPBE": [-0.6, 2.0, 3.8], "range": [0.8, 0.6, 0.6], "range_without_RPBE": [0.8, 0.6, 0.6]}}, "backward": {"rev-vdW-DF2_zero_point_change_to_the_top_eV": -0.03, "rev-vdW-DF2_prefactor_over_the_top_at_300_°C_per_s": "1.1e+13", "log10_rate_constant_per_s": {"rev-vdW-DF2": [-2.5, 0.2, 2.2], "r²SCAN+rVV10": [-3.6, -0.6, 1.5], "optB88-vdW": [-2.0, 0.7, 2.5], "RPBE": [-2.3, 0.4, 2.3], "range": [1.6, 1.3, 1.0], "range_without_RPBE": [1.6, 1.3, 1.0]}}, "from_the_gas": {"about": "Of an ideal gas that is trapped at every collision, and then either leaves or takes this step, on 15 sites a nm².", "collisions_per_site_and_s_at_10_Pa": [15000.0, 14000.0, 13000.0], "log10_chance_per_collision": {"rev-vdW-DF2": [-0.1, -0.3, -0.7], "r²SCAN+rVV10": [0.0, 0.0, 0.0], "optB88-vdW": [-0.3, -0.8, -1.2], "RPBE": [-9.0, -8.1, -7.5], "range": [9.0, 8.1, 7.5], "range_without_RPBE": [0.3, 0.8, 1.2]}}}, "in_rev-vdW-DF2": {"apart": {"CH2NH*": "C to 1 Ir; N to 2 Ir", "CH2*": "C to 2 Ir", "NH*": "N to 3 Ir"}, "along_the_path": {"before": {"eV_against_the_top_on_the_structures_mesh": -1.4, "parting_C1–N4_Å": 1.46, "bonded": "C to 1 Ir; N to 2 Ir"}, "top": {"eV_against_the_top_on_the_structures_mesh": 0.0, "parting_C1–N4_Å": 2.2, "bonded": "C to 1 Ir; N to 2 Ir"}, "after": {"eV_against_the_top_on_the_structures_mesh": -1.52, "parting_C1–N4_Å": 4.71, "bonded": "C to 3 Ir; H to 1 Ir; N to 3 Ir"}}, "at_the_top": {"bonds_to_the_slab_Å": {"C1–Ir(s)": [1.94], "N4–Ir(s)": [2.01, 2.01]}, "own_bonds_Å": {"C1–H2": 1.1, "C1–H3": 1.1, "N4–H5": 1.03}, "bader_charge_e": -0.49, "bader_charges_e": {"C1": -0.11, "H2": 0.07, "H3": 0.07, "N4": -0.91, "H5": 0.4}, "work_function_eV": {"clean": 5.75, "with_it": 5.03}, "d_band_centre_of_the_bonded_atoms_when_clean_eV": -2.13, "largest_move_of_a_slab_atom_Å": 0.19, "wavenumbers_cm-1": "480i 175 176 397 515 556 569 637 758 799 922 1344 2981 3081 3335", "structure_Å": "C1 0.00 0.00 2.02; H2 -0.53 -0.76 2.61; H3 0.40 0.84 2.61; N4 -1.84 1.06 1.48; H5 -2.35 1.36 2.32; Ir(s) 0.52 -0.30 0.18; Ir(s) -2.28 -0.30 0.06; Ir(s) -0.88 2.12 0.06"}}, "notes": ["No barrier was sought between the gas and its adsorbed state."], "run_times": ["a search for a fragment's poses with the learned potential PET-MAD (101 atoms): 220 s on 16 vCPUs (AMD EPYC).", "a search for a step's saddles with the learned potential PET-MAD (101 atoms): 1,514 s on 16 vCPUs (AMD EPYC).", "rev-vdW-DF2 search for a saddle and its ends in our DFT code, with the learned potential PET-MAD choosing the steps (101 atoms): 1,215 s on 16 vCPUs (AMD EPYC).", "rev-vdW-DF2 relaxation of a slab in our DFT code (96 atoms): 58 s on 16 vCPUs (AMD EPYC).", "rev-vdW-DF2 single point on a slab in our DFT code, with a search for lower electronic states, 3 runs (96 to 101 atoms): 30 to 541 s each on 16 vCPUs (AMD EPYC).", "r²SCAN+rVV10 single point on a slab in our DFT code, with a search for lower electronic states, 2 runs (96 to 101 atoms): 206 to 282 s each on 16 vCPUs (AMD EPYC).", "optB88-vdW single point on a slab in our DFT code, with a search for lower electronic states, 2 runs (96 to 101 atoms): 52 to 68 s each on 16 vCPUs (AMD EPYC).", "RPBE single point on a slab in our DFT code, with a search for lower electronic states, 2 runs (96 to 101 atoms): 39 to 91 s each on 16 vCPUs (AMD EPYC).", "searches for saddles and their ends with a learned potential, and not DFT (101 atoms): 10 s on one shared H100.", "rev-vdW-DF2 force constants of an adsorbate by finite differences in our DFT code (101 atoms): 1,048 s on 16 vCPUs (AMD EPYC)."]}